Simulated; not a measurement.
{"fragment": "Ni(PF3)4", "formula": "NiP4F12", "covered_by": "Ni*, 36 in the cell, or 21.9 a nm²", "face": "NiAl(110)", "about": "Part of a network of reactions for the thermal atomic layer deposition of NiAl on itself. The slab was cut from the crystal at rev-vdW-DF2's lattice (a = 2.881 Å), and is 6.2 Å thick, with its lowest 50% of atoms held and Al and Ni outermost. In rev-vdW-DF2 it had the lowest surface energy of 8 endings of 5 low-index faces that aren't polar, each in its smallest cell, at chemical potentials midway between those of the film's equilibria with its two neighbouring solids. In rev-vdW-DF2's tests of this slab with Cl, CO and an adatom, a finer k-mesh than the energies' moved an energy of adsorption by up to 0.02 eV (1.2%), a wider cell (where the site was the same) by 0.01 eV (1.1%), and more held layers by 0.04 eV (2.9%), where the percentages are of those energies' mean size.", "method": "Plane-wave PAW DFT in our DFT code. rev-vdW-DF2 made the structures and vibrations, from starts that learned potentials proposed, and r²SCAN+rVV10, optB88-vdW and RPBE are single points on those structures. optB88-vdW is close kin to rev-vdW-DF2, so their agreement shows little. RPBE has no dispersion, so it binds large fragments too weakly, to the slab and to each other. A star marks what is adsorbed. Energies are electronic, with no zero-point energy unless they say so. PET-MAD ran with D3 dispersion. The slab is Al56Ni56, with its lowest 56 atoms held, in a cell of 1.64 nm² by 30 Å, with a dipole correction. Its k-mesh is 2×2 shifted for structures and 3×3 for energies, which are extrapolated from a Gaussian smearing of 0.2 eV. Each energy had a search for lower electronic states. rev-vdW-DF2's also tested for a magnet, and the other methods have spin only where it found one. In a bond or a structure the slab's atoms are marked (s) and the layer's (l), and z is from the slab's highest atom under the layer alone. Atoms count as bonded within 1.22 times the sum of their covalent radii plus 0.1 Å, and hollows of different stacking aren't told apart. Wavenumbers are with the slab held still, so by the reduced mass the stretch of a bond to one of its atoms is too low, by up to about half where that atom is much the lighter. The layer is held still too, so the stretch of a heavy atom's bond to one of its light atoms can be several times too low. The layer serves as the surface. Its atoms stay near their places in the lowest arrangement found in which all touch the slab, and none of the slab's moves by over about 1.8 Å. Each energy is taken against that layer alone. Whatever the equation names is added to the whole layer. Whether such a layer would form, or last at a process's temperature, isn't tested here.", "the_layer_alone_in_rev-vdW-DF2": {"copies_by_their_bonds": {"Ni to 2 Al and 1 Ni": 16, "Ni to 2 Al and 2 Ni": 6, "Ni to 1 Al": 6, "Ni to 1 Al and 2 Ni": 4, "Ni to 1 Ni": 4}, "contacts_of_bonding_length_between_copies": {"Ni–Ni": 108}}, "known_errors": ["Against 9 binding energies of H, O and small molecules on Ru, Rh and Ir, derived from measurements, the mean absolute error was 0.33 eV (29% of the mean size) in rev-vdW-DF2, 0.49 (43%) in r²SCAN+rVV10, 0.33 (29%) in optB88-vdW and 0.29 (25%) in RPBE. In rev-vdW-DF2, all of them were too strong. RPBE's error is mostly that of NH₃ and two alkanes, which it binds too weakly or not at all. In rev-vdW-DF2, 7 differences between them of over 0.2 eV (0.61 on average) were 25% off, and 100% had the right sign. So rev-vdW-DF2 missed our pass mark (0.2 eV and 25%, with differences under 50% off and 85% right in sign). Trends between faces are barely tested. No measured case had a halogen, a precursor or a large ligand, or was on Mo or a compound.", "In all 26 whole reactions that were checked against tabulated enthalpies (of metal halides, carbonyls and RuO₄), all four methods put the way from the gaseous precursor to the film too far uphill, by a mean 1.6 to 1.9 eV a molecule (47% to 57% of the mean size). Their spread doesn't show this error, and how it's shared among the steps is unknown.", "That check is of clean faces. Among spectators only two values were checked, water's binding among O on Ru and CO's barrier to burning among O on Rh (with 0.44 of a layer, against the measured 0.5), and the mean absolute error was 0.18 eV (20% of the mean size) in rev-vdW-DF2, 0.33 (37%) in r²SCAN+rVV10, 0.18 (21%) in optB88-vdW and 0.27 (30%) in RPBE. These are too few for a pass.", "A lower arrangement may exist. A fragment that is no step's reactant has seldom had such a start.", "Of 161 random states and tops on covered faces, a search twice as long from another seed found one lower by over 0.1 eV for 29 (18%), by 1.12 eV at most, and only a higher one for 25. It found one for 1 of the 2 that had none.", "In 14 random cases with no spin in the narrower cells, VASP's r²SCAN+rVV10 gave the saddles' heights over their two ends within 0.008 eV of this program's on average (1.0% of their mean size), and 0.04 eV at worst."], "search": "The learned potential PET-MAD relaxed 112 starts, and then 96 changes to the lowest. The starts brought the free molecule down onto the layer, so a lower form may lie behind a barrier. Another learned potential relaxed the lowest again, with more starts. DFT relaxed 4 of the proposed structures.", "reaction": "Ni(PF3)4(g) → Ni(PF3)4*", "its_energy_eV": {"covered": {"rev-vdW-DF2": -0.52, "r²SCAN+rVV10": -0.72, "optB88-vdW": -0.75, "RPBE": 0.33, "range": "1.08 eV, 186% of their mean size (0.23 eV without RPBE)", "signs": "differ, but only by RPBE's"}, "clean": {"rev-vdW-DF2": -0.45, "r²SCAN+rVV10": -0.52, "optB88-vdW": -0.63, "RPBE": 0.18}}, "rise_from_the_clean_face_eV": {"rev-vdW-DF2": -0.07, "r²SCAN+rVV10": -0.2, "optB88-vdW": -0.11, "RPBE": 0.15, "range": "0.35 eV, 264% of their mean size (0.13 eV without RPBE)", "signs": "differ, but only by RPBE's"}, "in_rev-vdW-DF2": {"bonded": "no bond to the slab", "bonded_on_the_clean_face": "no bond to the slab", "bonds_to_the_slab_Å": "none, and the nearest contact is 2.93 Å", "own_bonds_Å": {"Ni1–P3": 2.1, "F2–P3": 1.58, "P3–F4": 1.58, "P3–F5": 1.58, "Ni1–P7": 2.1, "F6–P7": 1.58, "P7–F8": 1.58, "P7–F9": 1.58, "Ni1–P11": 2.1, "F10–P11": 1.58, "P11–F12": 1.58, "P11–F13": 1.58, "Ni1–P15": 2.1, "F14–P15": 1.58, "P15–F16": 1.58, "P15–F17": 1.58}, "bader_charge_e": -0.11, "bader_charges_e": {"Ni1": -0.01, "F2": -0.81, "P3": 2.37, "F4": -0.79, "F5": -0.81, "F6": -0.79, "P7": 2.39, "F8": -0.79, "F9": -0.79, "F10": -0.81, "P11": 2.37, "F12": -0.81, "F13": -0.79, "F14": -0.79, "P15": 2.36, "F16": -0.81, "F17": -0.81}, "work_function_eV": {"the_layer_alone": 5.33, "with_it": 5.22}, "moment_of_the_cell_μB": {"the_layer_alone": 5.74, "with_it": 5.51}, "wavenumbers_cm-1": "7i 4i 12 21 22 23 25 36 37 42 50 52 58 59 61 152 153 153 187 201 202 203 203 204 309 315 316 333 334 343 353 353 355 362 362 479 480 484 495 789 792 804 811 814 815 829 831 842 844 844 891", "structure_Å": "Ni1 0.00 0.00 6.54; F2 -1.14 2.64 5.14; P3 0.07 2.01 5.93; F4 0.17 3.10 7.07; F5 1.25 2.54 5.03; F6 -1.16 0.77 9.40; P7 -0.01 0.01 8.64; F8 1.22 0.63 9.41; F9 -0.09 -1.36 9.41; F10 -2.83 -0.16 5.04; P11 -1.78 -0.94 5.93; F12 -1.73 -2.29 5.12; F13 -2.77 -1.41 7.07; F14 2.64 -1.63 7.10; P15 1.70 -1.08 5.95; F16 2.83 -0.38 5.08; F17 1.56 -2.41 5.12"}, "doubts": ["Some of these results are doubtful; see the notes after them."], "notes_on_the_results": {"doubts": ["Ni(PF3)4* has a moment in r²SCAN+rVV10 and RPBE that differs from rev-vdW-DF2's by over 2 μB, so that energy may include the slab's own magnetism.", "Ni(PF3)4* had the program's warning on its electronic state: unconfirmed state.", "The layer alone has a moment in r²SCAN+rVV10 and RPBE that differs from rev-vdW-DF2's by over 2 μB, so that energy may include the slab's own magnetism.", "The layer alone had the program's warning on its electronic state: unconfirmed state."]}, "run_times": ["a search for a fragment's layers with the learned potential PET-MAD (151 atoms): 4,336 s on 16 vCPUs (AMD EPYC).", "anneals by molecular dynamics, and relaxations with a learned potential, and not DFT (148 atoms): 65 s on one shared H100.", "relaxations with a learned potential, and not DFT, 2 runs (148 to 165 atoms): 2 to 41 s each on one shared H100.", "rev-vdW-DF2 relaxation of a slab in our DFT code, 8 runs (148 to 165 atoms): 333 to 1,836 s each on 16 vCPUs (AMD EPYC, Intel Xeon).", "rev-vdW-DF2 single point on a slab in our DFT code, with a search for lower electronic states, 3 runs (148 to 165 atoms): 835 to 3,914 s each on 32 vCPUs (AMD EPYC, Intel Xeon).", "a search for a fragment's poses with the learned potential PET-MAD (165 atoms): 1,929 s on 16 vCPUs (AMD EPYC).", "r²SCAN+rVV10 single point on a slab in our DFT code, with a search for lower electronic states, 2 runs (148 to 165 atoms): 1,044 to 3,818 s each on 32 vCPUs (AMD EPYC, Intel Xeon).", "optB88-vdW single point on a slab in our DFT code, with a search for lower electronic states, 2 runs (148 to 165 atoms): 426 to 1,498 s each on 32 vCPUs (AMD EPYC, Intel Xeon).", "RPBE single point on a slab in our DFT code, with a search for lower electronic states, 2 runs (148 to 165 atoms): 372 to 408 s each on 32 vCPUs (AMD EPYC).", "rev-vdW-DF2 single point on a slab in our DFT code, with a search for lower electronic states (148 atoms): 1,068 s on 16 vCPUs (Intel Xeon).", "rev-vdW-DF2 force constants of an adsorbate by finite differences in our DFT code, 3 runs (165 atoms): 2,825 to 3,842 s each on 16 vCPUs (AMD EPYC, Intel Xeon)."]}